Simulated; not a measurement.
{"formula": "YNiGa", "space_group": "P-62m", "property": "relaxed structure and formation energy", "method": {"name": "r²SCAN", "program": "dft", "known_error": "On alloys and other crystals with few anions or none in our tests, it missed measured formation enthalpies by 0.05 eV per atom and volumes by 1.5% on average. Its competing phases and elements may have used any of our builds. Put on one zero, their energies agreed within 0.13 meV per atom in nine of ten, but about one magnetic run in fifty ended in another state."}, "notes": ["A learned potential took the relaxation's first steps, and DFT finished it. No distortion of lower symmetry was looked for, except any that an order of spins or orbitals brings, so the crystal may be unstable against one.", "The hull is built from a list of measured and predicted phases of these elements, in the same method. Most of those were relaxed by a learned potential and then loosely by DFT, which in a few left the potential's cell as it was.", "In our tests the cohesive energies of 22 transition metals missed by 0.4 eV per atom on average, and a compound carries its elements' errors in proportion.", "The states at the Fermi level are averaged over about 0.1 eV.", "A label such as Ni1 counts that element's sites, in the structure's order.", "The formation energy is relative to hcp Y (ferromagnetic in r²SCAN, unlike the real metal; the moments lower that metal by about 40 meV per Y atom), ferromagnetic fcc Ni and α-Ga."], "structure": {"cell": {"a": 6.985, "c": 3.762}, "sites": [["Y", "3f", 0.4142, 0, 0], ["Ni", "1a", 0, 0, 0], ["Ni", "2d", "1/3", "2/3", 0.5], ["Ga", "3g", 0.758, 0, 0.5]], "relaxed_in": "r²SCAN", "before_relaxation": {"source": "a calculated one from the Open Quantum Materials Database", "space_group": "P-62m", "cell": {"a": 7.044, "c": 3.786}, "sites": [["Y", "3f", 0.415, 0, 0], ["Ni", "1a", 0, 0, 0], ["Ni", "2d", "1/3", "2/3", 0.5], ["Ga", "3g", 0.7553, 0, 0.5]]}}, "values": {"formation_energy_eV_per_atom": -0.626, "energy_above_hull_meV_per_atom": 31, "cohesive_energy_eV_per_atom": 4.5, "band_gap_eV": 0.0, "states_at_fermi_level_per_eV_per_atom": 0.77, "unenhanced_sommerfeld_coefficient_mJ_per_K2_per_mol_of_atoms": 1.82, "density_g_per_cm3": 6.81, "volume_Å3_per_atom": 17.66, "magnetic_order": "none", "dimensions_of_bonding": 3, "is_polar": false, "nearest_neighbours_Å": {"Ni–Ga": 2.53, "Y–Ni": 2.82}, "neighbours": {"Y": "5 Ni (4 at 2.82 and 1 at 2.89 Å), 6 Ga (2 at 3.05 and 4 at 3.14 Å) and 4 Y at 3.64 Å", "Ni1": "6 Ga at 2.53 Å and 3 Y at 2.89 Å", "Ni2": "3 Ga at 2.70 Å and 6 Y at 2.82 Å", "Ga": "4 Ni (2 at 2.53 and 2 at 2.70 Å), 2 Ga at 2.93 Å and 6 Y (2 at 3.05 and 4 at 3.14 Å)"}, "shortest_distances_of_other_pairs_Å": {"Ni–Ni": 3.76}, "lowest_mixture_of_other_formulas": [{"formula": "Y3Ni6Ga2", "space_group": "Im-3m", "share_of_atoms": 0.524, "formation_energy_eV_per_atom": -0.524, "structure_is_from": "the Materials Project"}, {"formula": "Y2NiGa3", "space_group": "P6_3/mmc", "share_of_atoms": 0.286, "formation_energy_eV_per_atom": -0.737, "structure_is_by_analogy": true}, {"formula": "YGa", "space_group": "Cmcm", "share_of_atoms": 0.191, "formation_energy_eV_per_atom": -0.764, "structure_is_from": "the Materials Project"}], "energy_above_that_mixture_meV_per_atom": 4}, "notes_on_the_results": {"notes": ["The crystal lies 31 meV per atom above another structure of this formula, one from the Materials Project in space group Pnma. That structure has a formation energy of −0.658 eV per atom and 17.8 Å³ per atom, and is listed with 12 atoms in its primitive cell. On its own mesh of k-points, that structure's gap is zero in r²SCAN. The Materials Project or the COD lists a sample in that space group.", "The relaxed crystal is itself among the listed phases, one built by analogy with a form of CeNiGa.", "No lower state came from starting with parallel spins."]}, "run_times": {"relaxation_and_ground_state": ["The learned potential PET-OMat, first guess at the structure, which DFT may not use (9 atoms): 7 s on 4 vCPUs (AMD EPYC).", "r²SCAN single point, 5 runs (9 atoms): from 6 s (250 k-points, light settings) to 11 s (637 k-points) on 4 vCPUs (AMD EPYC), summing to 48 s.", "r²SCAN relaxation (9 atoms, 270 k-points, 6 steps): 18 s on 4 vCPUs (AMD EPYC).", "r²SCAN relaxation (9 atoms, 637 k-points, 5 steps): 19 s on 16 vCPUs (Intel Xeon).", "r²SCAN single point with band energies (9 atoms, 396 k-points, bands at 148 k-points): 13 s on 16 vCPUs (Intel Xeon).", "Together these used 13 vCPU-minutes."]}}